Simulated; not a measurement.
{"film": "amorphous In–Ga–Zn oxide (In:Ga:Zn = 1:2:1)", "defect": "one added H", "method": "Plane-wave PAW DFT in VASP 6.6.1, with the potentials In_d, Ga_d_GW, Zn, O and H, at 450 eV, in a periodic amorphous cell of about 72 metal atoms, made self-consistent at the one k-point (¼, ¼, ¼). Each run begins with a rough one in PBEsol, which in a charged cell gives a BRMIX warning, as it starts from neutral atoms. Every run is a single point at a structure that r²SCAN relaxed in our DFT code, in a cell that a learned potential had quenched. A defect's structure is a minimum from a search about one site. It needn't be the lowest there, nor its charge the stable one. The cell has one defect for about 100 O, and a uniform background cancels any charge. Its O are matched to the perfect film's by the least movement, which also names any vacant site, and a distance from the defect is from the nearest of that site and its H. The O K edge is the absorption of X-rays by one O's 1s electron, in the dipole approximation, as the mean of three polarisations. The cell is made self-consistent, without spin, with a whole 1s electron or half of one taken from that O and from the cell, in the meta-GGA r²SCAN or LAK. With that density held, the empty levels are found at four special k-points. A line's energy is its level, plus the cost in total energy of the whole hole in the same functional, plus one constant for each method, which puts crystalline ZnO's highest peak at 537.6 eV, the median of seven published spectra, which span 1.1 eV. Lines are Gaussians, 1 eV wide at half height, and there are no vibrations or excitations of a second electron. Everything is for 528 to 548 eV. The edge is where the cross-section first reaches 0.25 Mb, the mean energy is weighted by it, and a peak is a maximum that stands out by 3% of the highest. An initial-state shift is the depth of r²SCAN's 1s level with no hole, less the mean in the perfect cell. For that, the levels of the half of the atoms that lie furthest from the defect are aligned with the perfect cell's. The O is the hydroxyl's, or at a vacancy the one within 4 Å whose level the vacancy changes most, up or down. It's compared with the O at the same site of the perfect film. A film's spectrum would be the mean over all its O. The initial-state shifts aren't corrected for the charged defect's periodic images or background. In, Ga and Zn count as bonded to O within 2.65, 2.35 and 2.5 Å, and to H within 2.45, 2.2 and 2.25, and H to O within 1.3.", "film's_making": "The film is modelled by 8 cubic, periodic and stoichiometric cells of 171 atoms, with no surface and no hydrogen of their own. A learned potential cooled each from a melt, at 10 K/ps from 1,900 to 700 K, at no pressure. r²SCAN relaxed the cells to zero pressure, though a cube keeps a shear stress of about 1 GPa, and aged them: it put a vacancy (neutral, and +2) or a proton at each O, or a hydride beside each metal atom, relaxed, undid that and relaxed again, and kept any form that was over 0.04 eV lower with no O–O or metal–metal bond. A wider search can still find lower ones. A sputtered or ALD film isn't made so, and its structure may differ.", "known_errors": "At three sites in r²SCAN with a whole hole, a 3×3×3 mesh in place of the four k-points changed the cross-section by 1% on average, and moved the edge and peaks by at most 0.1 eV, though a faint peak can come or go. No larger cell was tried, and no second code has repeated a spectrum.", "lab_check": "Six measured peaks of crystalline β-Ga₂O₃, In₂O₃ and Mg(OH)₂ were compared with our nearest ones. On the scale that we had fixed beforehand, from the highest peaks of ZnO and MgO, r²SCAN's with a whole hole were 1.0 eV off on average, or 30% of the peaks' spacing, which misses our bar of 15%. That matched different peaks of MgO, so after seeing the spectra we set the scale here on ZnO alone. On it the miss is 0.5 eV (15%) with a whole hole in either functional, which is no fresh test. Half a hole does as well on the oxides, but gives no separate first peak in the hydroxide. The heights weren't checked, and we found no measured spectrum of a film like these or of a defect.", "series": "O K edges: added H atoms in amorphous In–Ga–Zn oxide (In:Ga:Zn = 1:2:1)", "cell": {"name": "cell 5, site 163", "atoms_with_no_defect": "In18 Ga36 Zn18 O99", "side_Å": 13.03, "film's_density_g/cm³": 5.66}, "charge": "+1", "hydrogen_is": "a hydroxyl", "atoms_within_4_Å_of_the_defect_or_described_below,_by_their_numbers_in_this_cell,_xyz_in_Å": "H 171: 0.00 0.00 0.00; O 86: -0.08 0.63 -0.73; O 140: 0.37 -0.50 2.11; Ga 32: -0.80 -0.08 -2.37; Ga 28: 1.30 1.99 -0.83; Zn 59: 1.72 -1.83 1.49; In 15: 0.68 1.53 2.50; O 141: 0.49 -1.41 -2.67; O 162: 1.88 2.25 0.90; O 156: 2.87 -1.57 -0.11; O 110: -2.29 -1.17 -2.11; O 158: -1.38 2.16 2.38; O 169: 2.79 1.51 -1.77; O 87: 0.32 3.20 -1.80; O 113: -1.03 -3.53 -1.04; O 84: 0.82 1.08 -3.59; O 144: -1.93 1.27 -3.09; In 9: -3.20 1.20 2.00; O 163: 1.30 -3.67 0.79; Zn 70: 3.50 -0.64 -1.81", "about_this_form": ["A wider search in r²SCAN has since found a lower form at this site and charge.", "The perfect film here is a lower form of the cell, to which the search for this defect led.", "The film doesn't go back once this defect is undone, so its changes include a lasting rearrangement."], "O": "atom 86", "is": "a hydroxyl's O", "neighbours_(and_how_many_O_each_metal_has)": "Ga at 1.93 Å (5 O), Ga at 1.93 Å (4 O); H at 0.970 Å", "from_the_defect_Å": 0.97, "in_the_perfect_film": "Ga at 1.86 Å (4 O), Ga at 1.88 Å (4 O), Zn at 2.08 Å (4 O)", "moved_from_there_Å": 0.48, "initial-state_shift_in_r²SCAN_eV": 1.25, "of_which_the_change_from_the_perfect_film_eV": 1.15, "absorption_in_the_perfect_film": {"cross-section_in_Mb_at_every_0.5_eV_from_528_eV": {"r²SCAN, whole hole": "0.00 0.00 0.00 0.00 0.00 0.00 0.01 0.05 0.16 0.34 0.53 0.73 1.02 1.25 1.22 1.10 1.04 0.81 0.64 0.66 0.71 0.73 0.67 0.59 0.55 0.52 0.45 0.40 0.40 0.38 0.34 0.30 0.29 0.32 0.35 0.37 0.35 0.33 0.35 0.36 0.38", "r²SCAN, half a hole": "0.00 0.00 0.00 0.00 0.00 0.01 0.03 0.08 0.18 0.30 0.39 0.52 0.77 1.04 1.17 1.28 1.21 0.96 0.85 0.90 1.02 1.06 0.94 0.79 0.70 0.64 0.56 0.55 0.53 0.50 0.43 0.37 0.37 0.41 0.44 0.42 0.39 0.40 0.41 0.41 0.43", "LAK, whole hole": "0.00 0.00 0.00 0.00 0.00 0.00 0.02 0.06 0.18 0.36 0.56 0.77 1.03 1.23 1.21 1.11 0.99 0.72 0.59 0.64 0.68 0.67 0.61 0.57 0.56 0.52 0.45 0.40 0.39 0.35 0.32 0.29 0.29 0.32 0.35 0.36 0.34 0.32 0.34 0.36 0.38"}, "peaks_in_eV_(and_Mb)": {"r²SCAN, whole hole": "534.7 (1.27), 538.4 (0.73), 545.5 (0.37)", "r²SCAN, half a hole": "535.6 (1.29), 538.3 (1.06), 545.0 (0.44)", "LAK, whole hole": "534.7 (1.25), 538.2 (0.69)"}, "edge_eV": {"r²SCAN, whole hole": 532.27, "r²SCAN, half a hole": 532.29, "LAK, whole hole": 532.21}, "mean_energy_eV": {"r²SCAN, whole hole": 538.48, "r²SCAN, half a hole": 538.9, "LAK, whole hole": 538.41}}, "absorption_with_the_defect": {"cross-section_in_Mb_at_every_0.5_eV_from_528_eV": {"r²SCAN, whole hole": "0.00 0.00 0.00 0.00 0.00 0.00 0.00 0.00 0.00 0.00 0.03 0.11 0.22 0.40 0.70 1.10 1.40 1.35 1.07 0.99 1.05 1.24 1.42 1.18 0.83 0.67 0.61 0.58 0.53 0.43 0.35 0.34 0.36 0.34 0.30 0.28 0.27 0.27 0.31 0.34 0.33", "r²SCAN, half a hole": "0.00 0.00 0.00 0.00 0.00 0.00 0.00 0.00 0.00 0.01 0.02 0.06 0.12 0.21 0.33 0.52 0.80 0.94 0.91 0.89 0.92 1.13 1.48 1.70 1.51 1.22 1.07 0.98 0.83 0.63 0.52 0.51 0.49 0.45 0.40 0.35 0.33 0.35 0.38 0.37 0.35", "LAK, whole hole": "0.00 0.00 0.00 0.00 0.00 0.00 0.00 0.00 0.00 0.01 0.06 0.17 0.28 0.46 0.76 1.08 1.31 1.28 1.05 0.99 1.07 1.22 1.33 1.08 0.78 0.64 0.57 0.56 0.51 0.43 0.36 0.34 0.36 0.34 0.30 0.28 0.27 0.27 0.30 0.33 0.32"}, "peaks_in_eV_(and_Mb)": {"r²SCAN, whole hole": "536.2 (1.43), 539.0 (1.42)", "r²SCAN, half a hole": "539.5 (1.70)", "LAK, whole hole": "536.2 (1.34), 538.9 (1.33)"}, "edge_eV": {"r²SCAN, whole hole": 534.11, "r²SCAN, half a hole": 534.68, "LAK, whole hole": 533.85}, "mean_energy_eV": {"r²SCAN, whole hole": 539.31, "r²SCAN, half a hole": 540.25, "LAK, whole hole": 539.25}}, "change_from_the_perfect_film_eV": {"edge": {"r²SCAN, whole hole": 1.85, "r²SCAN, half a hole": 2.38, "LAK, whole hole": 1.64}, "mean energy": {"r²SCAN, whole hole": 0.84, "r²SCAN, half a hole": 1.35, "LAK, whole hole": 0.84}}, "run_times": ["r²SCAN ground state, with core levels and field gradients, in VASP, 2 runs (171 to 172 atoms): 477 to 991 s each on 16 vCPUs (AMD EPYC).", "r²SCAN single point with a core hole, and its absorption at that density, in VASP, 2 runs (171 to 172 atoms): 2,935 to 2,960 s each on 16 vCPUs (AMD EPYC).", "r²SCAN single point with half a core hole, and its absorption at that density, in VASP, 2 runs (171 to 172 atoms): 2,291 to 2,664 s each on 16 vCPUs (AMD EPYC, Intel Xeon).", "LAK single point with a core hole, and its absorption at that density, in VASP, 2 runs (171 to 172 atoms): 1,563 to 2,267 s each on 16 vCPUs (AMD EPYC).", "LAK ground state, with core levels and field gradients, in VASP, 2 runs (171 to 172 atoms): 613 to 654 s each on 16 vCPUs (AMD EPYC)."]}